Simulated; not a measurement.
{"formula": "BaLa8Co4", "space_group": "I4/m", "property": "magnetic ground state among collinear orders", "method": {"name": "r²SCAN", "program": "dft", "known_error": "On metals of V to Ni other than oxides and halides in our tests, it told rightly whether a magnet has a net moment or is an antiferromagnet in 82 of 96, made strong magnets' net moments 14% too large on average, and gave moments to 13 of 22 that have no magnetic order. Its competing phases and elements may have used any of our builds. Put on one zero, their energies agreed within 0.13 meV per atom in nine of ten, but about one magnetic run in fifty ended in another state."}, "notes": ["r²SCAN puts the magnetic metals Cr, Fe and Co too low in energy beside many of their compounds, so one that has been made can seem unstable, most of all where that element is among its competing phases."], "structure": {"cell": {"a": 13.904, "c": 4.291}, "sites": [["Ba", "2a", 0, 0, 0], ["La", "8h", 0.0421, 0.3369, 0], ["La", "8h", 0.3021, 0.348, 0], ["Co", "8h", 0.1468, 0.6728, 0]], "relaxed_in": "r²SCAN", "starting_structure": "a calculated one from the Alexandria database"}, "values": {"magnetic_order": "none", "kind_of_order_is_decided_in_this_method": true, "net_moment_μB_per_formula_unit": 0.0}, "ground_state": {"method": "r²SCAN", "program": "dft", "energy_above_hull_meV_per_atom": 86}, "notes_on_the_results": {"notes": ["No lower state came from starting with parallel spins."]}}